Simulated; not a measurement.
{"formula": "CaSi2", "space_group": "R-3m", "property": "surface energy and work function", "of": {"face": "(1 0 -1 1)", "termination": "Si, with Ca at 0.64 Å beneath it as cut"}, "method": {"name": "r²SCAN on a slab", "program": "dft", "known_error": "In our r²SCAN tests, work functions were 0.2 eV too low on average and up to 0.7 (37 faces of 16 crystals), and five elements' mean surface energies within 21% of measurement; compounds' are untested."}, "notes": ["The surface stress is rough: in our test on one face of a metal, it went from 0.8 to 1.9 N/m with the mesh and the thickness.", "The cut breaks 9.7 Ca–Ca (3.84 Å), 9.7 Ca–Si (3.09 Å) and 4.8 Si–Si (2.41 Å) bonds per nm², for the two new faces together.", "The slab is bare and stoichiometric. A learned potential (PET-OMat) chose its cut and starting positions, from which r²SCAN relaxed it. A reconstruction may have been missed, and no other thickness was tried."], "values": {"surface_energy_J_per_m2": 1.03, "work_function_eV": 4.12, "tensile_surface_stress_averaged_over_directions_N_per_m": 0.5, "outer_atoms_move_out_from_slab_middle_A": {"Si": -0.14}}, "structure": {"cell": {"a": 3.837, "c": 15.823}, "sites": [["Ca", "3a", 0, 0, 0], ["Si", "6c", 0, 0, 0.197]], "relaxed_in": "r²SCAN", "starting_structure": "a calculated one from the Materials Project", "slab": {"atoms": 15, "thickness_A": 16.3, "surface_cell": {"a": 3.84, "b": 5.72, "gamma": 109.6}}}, "ground_state": {"method": "r²SCAN", "program": "dft", "energy_above_hull_meV_per_atom": 0, "magnetic_order": "none"}, "run_times": {"this_property": ["The learned potential PET-OMat, first guess at the structure, which DFT may not use (3 atoms): 11 s on 4 vCPUs (AMD EPYC).", "The learned potential PET-OMat, screening and relaxations of candidate slabs, 3 runs (at most 112 atoms): from 17 s (1 face) to 93 s (12 faces) on 16 vCPUs, summing to 2.2 min.", "r²SCAN relaxation in a fixed cell, 4 runs (cell with vacuum): from 7 s (9 atoms, 100 k-points, 4 steps) to 33 s (36 atoms, 25 k-points, 5 steps) on 16 vCPUs (AMD EPYC), summing to 65 s.", "r²SCAN single point, 5 runs: from 13 s (18 atoms, 135 k-points, cell with vacuum) to 32 s (36 atoms, 56 k-points, cell with vacuum) on 16 vCPUs (AMD EPYC), summing to 1.7 min.", "r²SCAN single point, 3 runs: from 17 s (3 atoms, 2,925 k-points) to 41 s (3 atoms, 4,500 k-points) on 4 vCPUs (AMD EPYC), summing to 76 s.", "r²SCAN single point with band energies (18 atoms, 135 k-points, bands at 26 k-points, cell with vacuum): 23 s on 16 vCPUs (AMD EPYC).", "Together these used 91 vCPU-minutes.", "These runs were for 4 cuts of its faces together."]}}